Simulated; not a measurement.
{"formula": "CaGe2F6", "space_group": "C2/c", "property": "refractive index and optical absorption", "method": {"name": "r²SCAN by independent particles, moved to HSE06's gap, without excitons, local fields, phonons or spin–orbit coupling", "program": "dft", "known_error": "In our tests on 54 crystals with direct gaps over 1.2 eV, it missed the refractive index measured below the gap by 3% on average, while Abbe numbers were about a quarter too high, and absorption near the edge was often only half the measured."}, "notes": ["The onsets rest on HSE06's gap, which is too narrow in such halides, and leave out excitons, which lower a real edge and so take back part of that error. In our tests on five, that gap lay from 1.5 eV under the measured edge of absorption to 0.3 above it.", "Coordinates of k are in the reciprocal axes of the conventional cell.", "The remaining notes are on the crystal's structure and ground state.", "The gap of a halide in r²SCAN is typically 25 to 35% too narrow, by our tests."], "caution": "The crystal's structure or ground state is in some doubt; see the notes after the results.", "values": {"refractive_index_at_long_wavelengths": 1.51, "electronic_permittivity": 2.27, "refractive_index_at_589_nm": 1.53, "refractive_index_at_589_nm_by_polarisation": {"along b": 1.5, "at 9° from c": 1.51, "nearly perpendicular to the bc plane": 1.58}, "birefringence_at_long_wavelengths": 0.06, "birefringence_at_589_nm": 0.072, "abbe_number": 31, "onset_of_direct_absorption_at_1_per_μm_eV": 5.59, "onset_above_band_gap_eV": 0.17, "onset_of_direct_absorption_at_10_per_μm_eV": 5.65, "direct_absorption_at_589_nm_per_μm": 0, "efficiency_of_an_ideal_solar_cell_0.5_μm_thick_by_direct_absorption_percent": 0.0}, "structure": {"cell": {"a": 11.062, "b": 8.427, "c": 8.383, "beta": 113.55}, "sites": [["Ca", "4e", 0, 0.236, 0.25], ["Ge", "8f", 0.3259, 0.3306, 0.232], ["F", "8f", 0.1204, -0.0384, 0.7029], ["F", "8f", 0.1589, 0.3834, 0.2176], ["F", "8f", 0.1229, 0.2279, 0.5378]], "relaxed_in": "r²SCAN", "starting_structure": "a calculated one from the Alexandria database"}, "ground_state": {"method": "r²SCAN", "program": "dft", "energy_above_hull_meV_per_atom": 62, "magnetic_order": "none"}, "notes_on_the_results": {"notes": ["Every transition is moved up by 0.69 eV, which makes the least direct gap 5.59 eV, as in HSE06. The band gap in HSE06 is 5.42 eV, and without phonons nothing is absorbed between the two.", "The transition across r²SCAN's least direct gap, at a point near k = (0, 0.67, 0), is allowed: its Kane energy 2|p|²/m is 1.33 eV, as a mean over polarisations.", "Some polarisation reaches 1 per μm at 5.59 eV, and at 5.75 eV all of them do, a spread of 0.16 eV. The first polarisation lies at 34° from a and the last at 15° from c, 85° apart.", "Up to 13 eV, the mean ε₂, smoothed by 0.1 eV, has peaks of 2.7 at 5.9 eV, 3.2 at 7.3 eV, 1.1 at 9.0 eV and 1.8 at 12.3 eV.", "The remaining notes are on the crystal's structure and ground state.", "The crystal's relaxation moved far from the starting structure.", "Another structure of this formula, one built by analogy in space group P-1, lies 27 meV per atom below the crystal."]}, "run_times": {"this_property": ["HSE06 single point with band energies (18 atoms, 18 k-points, bands at 6 k-points): 22 s on 16 vCPUs (AMD EPYC).", "r²SCAN single point with independent-particle optics (18 atoms, 48 k-points, 160 bands, k·p interpolation between the k-points): 74 s on 4 vCPUs (AMD EPYC).", "r²SCAN single point with independent-particle optics (18 atoms, 48 k-points, 1 k-point for the optics, 51 empty bands): 27 s on 4 vCPUs (AMD EPYC).", "Together these used 13 vCPU-minutes."]}}